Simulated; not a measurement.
{"material": "amorphous Hf₆₈Zr₁₇Al₁₀Si₅ oxynitride with 20% N", "nominal_atomic_percent": {"Al": 3.61, "Hf": 24.52, "N": 12.79, "O": 51.15, "Si": 1.8, "Zr": 6.13}, "how_its_cells_were_made": "The learned potential PET-MAD-S 1.6 cooled 6 melts of about 98 atoms (starting temperature 4100 to 4500 K) at 91 to 98 K/ps, with its pressure corrected to DFT's, to 45% of their starting temperature, and then to 300 K in a few ps. VASP, in r²SCAN+rVV10 without spin, then relaxed each glass's atoms and volume at 0 K. Springs kept the hot anions from pairing. So fast a quench leaves more disorder than a real glass has, and the composition may really crystallise or unmix.", "cell": "Number 4 of 6. One cell's values scatter about the glass's.", "atoms_in_the_cell": {"Al": 4, "Hf": 24, "N": 12, "O": 50, "Si": 1, "Zr": 6}, "structure": {"method": "A learned potential's quench, last relaxed in r²SCAN+rVV10 by our DFT code.", "cubic_cell_side_angstrom": 10.58, "positions_angstrom": {"Al": [[4.85, 5.65, 8.96], [0.07, 2.45, 9.33], [8.81, 7.07, 1.56], [4.78, 8.61, 9.4]], "Hf": [[2.84, 7.48, 6.6], [4.84, 4.66, 5.6], [8.09, 3.16, 3.55], [6.04, 8.8, 1.39], [2.61, 1.48, 6.18], [8.62, 8.04, 6.85], [6.28, 7.63, 4.37], [0.45, 1.45, 3.21], [10.12, 6.62, 9.06], [5.2, 1.78, 4.15], [0.4, 9.2, 5.08], [2.6, 0.24, 0.16], [2.2, 4.04, 4.0], [3.19, 9.91, 3.25], [10.26, 3.36, 6.04], [5.74, 1.99, 1.19], [3.34, 6.92, 3.35], [2.05, 4.69, 8.54], [3.04, 3.55, 1.01], [7.49, 4.73, 6.99], [0.39, 10.16, 8.29], [0.07, 4.63, 1.02], [8.24, 1.04, 6.41], [9.66, 5.98, 4.05]], "N": [[7.74, 6.44, 3.1], [9.26, 1.86, 4.77], [9.01, 5.9, 0.12], [3.69, 2.96, 5.01], [9.66, 7.65, 5.21], [1.21, 5.97, 10.26], [8.82, 6.12, 7.63], [3.9, 1.82, 0.01], [6.8, 4.08, 1.62], [1.43, 3.15, 2.28], [4.72, 8.33, 2.93], [6.58, 2.25, 9.83]], "O": [[8.46, 2.88, 7.19], [3.12, 5.69, 5.02], [1.53, 9.14, 6.9], [4.05, 0.17, 5.06], [3.92, 5.77, 7.44], [4.11, 9.38, 0.28], [6.56, 5.28, 8.96], [1.43, 3.48, 10.22], [10.42, 6.59, 2.27], [2.28, 8.25, 2.1], [9.54, 9.98, 6.53], [1.19, 2.55, 4.92], [8.37, 8.76, 1.28], [3.91, 4.35, 9.71], [6.47, 0.86, 5.48], [9.33, 0.9, 8.88], [2.08, 8.06, 4.64], [4.53, 8.02, 5.48], [1.11, 0.99, 9.65], [9.68, 8.53, 8.65], [9.39, 1.56, 2.05], [4.15, 7.01, 9.83], [6.92, 1.6, 2.94], [10.12, 10.0, 3.41], [6.14, 6.75, 1.11], [0.28, 3.75, 8.0], [0.79, 1.24, 7.07], [4.58, 0.54, 2.54], [6.97, 9.28, 3.4], [6.42, 8.97, 9.77], [6.81, 0.17, 0.97], [1.7, 0.21, 4.51], [5.61, 3.68, 7.23], [5.23, 5.78, 3.48], [6.43, 5.99, 5.87], [4.13, 0.83, 7.55], [6.85, 0.08, 7.77], [1.65, 9.08, 9.79], [0.61, 4.92, 4.95], [1.36, 6.41, 7.66], [4.43, 3.09, 2.38], [2.87, 3.05, 7.62], [6.92, 8.67, 6.06], [1.88, 0.35, 1.96], [9.53, 4.24, 2.71], [2.8, 5.43, 2.1], [6.32, 3.51, 4.6], [8.69, 4.5, 5.22], [4.12, 8.75, 7.82], [9.5, 3.31, 10.41]], "Si": [[6.43, 5.63, 2.29]], "Zr": [[7.5, 0.35, 9.6], [7.68, 4.27, 10.36], [2.37, 7.5, 0.26], [4.66, 2.46, 8.66], [8.37, 10.45, 2.54], [5.28, 9.9, 6.49]]}}, "density": {"method": "The volume that VASP's r²SCAN+rVV10 gave after the learned potential's quench.", "known_error": "It was 4% from the measured density (root mean square) in 45 oxide glasses and dense films.", "g_per_cm3": 8.32}, "thermal_conductivity": {"method": "Calculated by the harmonic theory of Allen and Feldman, in r²SCAN+rVV10 without spin, by our plane-wave PAW DFT code. That relaxed the cell's atoms again at its volume, to 0.003 eV/Å, and found its force constants by perturbation theory, at 500 eV and Γ. They were interpolated to 4×4×4 wavevectors, with the long-ranged forces of the Born charges. A mode's diffusivity sums its couplings to the others by the heat flux, and we gave that sum's delta function a Gaussian's standard deviation of 1.2 meV, which is four spacings of the lower half of the modes. The modes have Bose–Einstein statistics, and the structure is frozen at every temperature. Anharmonicity, the long free paths of sound waves, any electrons' heat and a film's interfaces are left out.", "known_error": "It usually reads low, and it failed its check on films. For about 55 bulk oxide glasses at room temperature, it gave a median 0.8 of the measured value, and 0.65 to 1.1 for eight in ten. About a quarter of those were measured as diffusivities, which we multiplied by our own heat capacities. For 19 oxide and nitride films the median was 0.8 too, but that range was 0.5 to 1.6, and it predicted the changes between one laboratory's films no better than assuming none. In–Zn and In–Ga–Zn oxides read 0.45 to 0.75, and no oxide of Hf or Zr could be checked. Other temperatures are nearly unchecked, and the cold values can be much lower still, as Si₃N₄'s was at 100 K.", "at_300_k_w_per_m_k": 0.873, "along_x_y_and_z_at_300_k_w_per_m_k": [0.891, 0.892, 0.836], "by_temperature_w_per_m_k": {"100 K": 0.417, "150 K": 0.581, "200 K": 0.709, "250 K": 0.804, "300 K": 0.873, "400 K": 0.961, "500 K": 1.01, "600 K": 1.04}}, "dielectric_response": {"method": "Perturbation theory in r²SCAN+rVV10 by our DFT code, on a shifted 2×2×2 mesh, with the ions' part from the harmonic modes at Γ. One soft mode can dominate that part in a cell.", "known_error": "These weren't themselves checked against measurements. In 356 oxide cells both constants were a median 2% above those of a method in VASP, whose static constant erred by about 25% against measured oxides. That one was 1.6 to 1.8 times too high for five of nine films with much La or Zr, and only 0.4 to 0.6 of the four highest measured constants, those of Nb₂O₅, SrTa₂O₆, LaLuO₃ and a bismuth borate.", "electronic_dielectric_constant": 4.9, "static_dielectric_constant": 22.1, "mean_born_charges_e": {"Al": 2.97, "Hf": 4.92, "N": -3.14, "O": -2.51, "Si": 3.26, "Zr": 5.01}}, "run_times": ["r²SCAN+rVV10 relaxation, perturbation theory with a field and Allen–Feldman sums in our DFT code (97 atoms): 717 s on 16 vCPUs (AMD EPYC)."]}